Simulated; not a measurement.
{"formula": "Tb4Bi3", "space_group": "I-43d", "property": "electric field gradients and quadrupole couplings", "method": {"name": "r²SCAN+rVV10", "program": "our DFT code", "known_error": "In our tests on 74 crystals, none a known magnet or with a U, 83 quadrupole couplings lay typically 10% from the measured ones, but small ones can be far off, and in four salts with nearly degenerate d orbitals Fe's Mössbauer splittings were mostly 1.6 to 3 times too large."}, "notes": ["The gradients are for atoms at rest. Vzz is the tensor's principal value of largest size. A coupling is the size of eQVzz/h, for the isotope's tabulated quadrupole moment Q (Stone, IAEA, INDC(NDS)-0833, 2021, and for Bi arXiv:2503.19488). The gradients are calculated with harder PAW data than usual, which can change the gradients at elements other than Bi by about a tenth.", "Spin–orbit coupling is left out, which can move the gradients at and beside Bi. In our tests it moved some heavy elements' by next to nothing, and Bi's in Bi₂Se₃ by over half.", "The gradients are those of the magnetic state, whose order, uneven filling of the orbitals or slight distortion can give a site a gradient or an asymmetry that the structure's symmetry forbids. Where it makes a site's atoms differ, the largest is given. An NQR line leaves out the hyperfine field of that order, which would split it.", "In our tests on five metals of lanthanides with 4f in the core, each relaxed in both codes, our DFT code's and VASP's gradients at atoms other than the lanthanide and Pt differed by up to a quarter, and small ones and their asymmetries by more.", "Any hyperfine field from the 4f moments of Tb is left out.", "The remaining notes are on the crystal's structure and ground state.", "Tb is calculated as trivalent, with its 4f electrons held in the core, so their moment and levels are left out. Its PAW file is pslibrary's, regenerated with an added f projector that was set by agreement with VASP.", "The ground state's values with spin–orbit coupling are our DFT code's without it, plus the changes that VASP finds in r²SCAN, since our DFT code can't add it with our PAW files that hold 4f electrons in the core."], "caution": "The crystal's structure or ground state is in some doubt; see the notes after the results.", "values": {"sites": {"Tb": {"Vzz_1e21_V_per_m2": null}, "Bi": {"Vzz_1e21_V_per_m2": 16.5, "asymmetry": 0.0, "Vzz_axis": "along ⟨100⟩", "isotope": "209Bi", "quadrupole_coupling_size_MHz": 168, "highest_NQR_line_MHz": 28.0}}}, "structure": {"cell": {"a": 9.352}, "sites": [["Tb", "16c", 0.0731, 0.0731, 0.0731], ["Bi", "12a", 0.375, 0, 0.25]], "relaxed_in": "r²SCAN+rVV10", "starting_structure": "a calculated one from the Materials Project"}, "ground_state": {"method": "r²SCAN+rVV10", "program": "our DFT code", "energy_above_hull_meV_per_atom": 43, "magnetic_order_without_4f_moments": "ferromagnetic"}, "notes_on_the_results": {"notes": ["In 10²¹ V/m², Vzz comes out as +0.28 (asymmetry 0.00) at Tb. That isn't given as a value, since the 4f electrons are frozen as a round shell, which leaves out their own gradient.", "Among the atoms of Bi, Vzz lies along 3 different directions.", "By Löwdin's projections, Bi's p orbital along the axis of Vzz holds 1.25 electrons, and the two across it 1.28 each on average. These counts move charge from anions to cations, so they compare only between sites with like neighbours, and to about 0.03 electron. In our tests an imbalance of under 0.2 electron followed the gradient poorly.", "The remaining notes are on the crystal's structure and ground state.", "DFT often gives a metal weak moments, outside its 4f shells, that the real one lacks, so this one's may not be real."]}, "run_times": {"this_property": ["Our DFT code, r²SCAN+rVV10 single point with electric field gradients, 2 runs (14 atoms, spin-polarised, 800 eV cutoff): 2.0 min (6×6×6 k-mesh) and 3.6 min (8×8×8 k-mesh) on 16 vCPUs (AMD EPYC).", "Our DFT code, r²SCAN+rVV10 single point (14 atoms, 6×6×6 k-mesh, spin-polarised): 76 s on 16 vCPUs (AMD EPYC).", "Together these used 1.8 vCPU-hours."]}}